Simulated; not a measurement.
{"formula": "Ba2VO3F", "space_group": "Pmmn", "property": "magnetic ground state among collinear orders", "method": {"name": "r²SCAN+U (U = 1 eV on V)", "program": "dft", "known_error": "On oxides and halides with a U in our tests, it told rightly whether a magnet has a net moment or is an antiferromagnet in 158 of 184, missed measured ordered moments by 0.3 μB on average, and gave an order to 10 of 11 that really have none. Its competing phases and elements may have used any of our builds. Put on one zero, their energies agreed within 0.13 meV per atom in nine of ten, but about one magnetic run in fifty ended in another state."}, "notes": ["The moments are spins alone, and a site's is that within a sphere whose radius is about 0.4 of its atom's shortest bond.", "In our tests on oxides, the gap in r²SCAN with a U missed measured ones by 0.5 eV on average, and was about as often too wide as too narrow.", "With a U, an order of the d orbitals can distort a crystal far more than it really does."], "caution": "Some of these results are doubtful; see the notes after them.", "values": {"magnetic_order": "antiferromagnetic", "kind_of_order_is_decided_in_this_method": true, "net_moment_μB_per_formula_unit": 0.0, "site_moments_μB": {"V": [1.42, -1.42]}, "list_of_orders": [{"order": "the ground state's order (spins opposed in all of the V–V pairs at 3.93 Å, all at 4.17 Å, half at 6.94 Å and half at 7.80 Å)", "energy_meV_per_magnetic_atom": -50}, {"order": "spins opposed in all of the V–V pairs at 3.93 Å, none at 4.17 Å, half at 6.94 Å and half at 7.80 Å", "energy_meV_per_magnetic_atom": -34}, {"order": "spins opposed in none of the V–V pairs at 3.93 Å, all at 4.17 Å, half at 6.94 Å and half at 7.80 Å", "energy_meV_per_magnetic_atom": -20}, {"order": "spins opposed in none of the V–V pairs at 3.93 Å, none at 4.17 Å, all at 6.94 Å and all at 7.80 Å", "energy_meV_per_magnetic_atom": -0.6}, {"order": "parallel spins", "energy_meV_per_magnetic_atom": 0}]}, "structure": {"origin_choice": 2, "cell": {"a": 3.929, "b": 4.168, "c": 13.576}, "sites": [["Ba", "2a", 0.25, 0.25, 0.1064], ["Ba", "2a", 0.25, 0.25, 0.3774], ["V", "2a", 0.25, 0.25, 0.7672], ["O", "2a", 0.25, 0.25, 0.9054], ["O", "2b", 0.25, 0.75, 0.2565], ["O", "2b", 0.25, 0.75, 0.752], ["F", "2a", 0.25, 0.25, 0.5826]], "relaxed_in": "r²SCAN+U (U = 1 eV on V)", "starting_structure": "a calculated one from the Open Quantum Materials Database"}, "ground_state": {"method": "r²SCAN+U", "program": "dft", "energy_above_hull_meV_per_atom": 5}, "notes_on_the_results": {"notes": ["By their coarse meshes of k-points, the list's energies can be several meV off.", "The crystal's relaxation began in space group P4/nmm with 14 atoms in the primitive cell, and didn't keep that symmetry.", "The lowest calculated mixture of competing phases rests on the fitted energy of V, with which that metal's compounds are usually off by 0.1 eV for each of its atoms, and seldom by over 0.3. Alloys and other metal-rich compounds of V are left out in r²SCAN+U, and one of them might lower the mixture.", "Spins are opposed in all of the V–V pairs at 3.93 Å and in all at 4.17 Å. The spins form alternating (110) layers, 2.9 Å apart. The pairs that O bridges at over 140° are V–O–V at 3.93 Å (161°) and 4.17 Å (169°), all opposed.", "This is the lowest state found from 17 collinear starts. The list's distances and energies, per V, are from rougher runs with fewer k-points, on one structure close to the final one. With the two compared states relaxed and with the full k-points, this state lies 37 meV per V below parallel spins. The list leaves out further states, from +0.1 up.", "The electrons with a U may settle in several states, and this is the lowest that a search found in this cell. The orbitals with a U have less symmetry than the starting structure, and the atoms were free to follow. A run that starts from free atoms' orbitals, with high parallel spins, ends instead in a metal. That lies 3 meV per atom above the lowest state that a search of the orbitals finds, with both on a starting guess that a learned potential had relaxed and DFT hadn't."]}}